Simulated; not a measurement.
{"series": "Gases through monolayer 1H-WS₂ with two S vacancies, one in each face and as close as they can be", "what_changes": "the gas", "about": "These values are gathered from the members' own records, and the series may have further members that aren't given here. A pair of members is compared in the methods that have both. The methods disagree on it if two put it in opposite orders, each by more than any stated margin, and it's otherwise too close to tell if one is within that margin. Signs are counted likewise. A percentage is null where the mean size is within the margin. Agreement between methods doesn't show that they're right.", "quantities": [{"quantity": "the highest saddle on the lowest way through that was found, over the free gas and the empty sheet (negative where it's no barrier to a molecule that comes from the gas), in eV", "methods_and_checks": ["Plane-wave PAW DFT in VASP 6.6.1, on a neutral, free-standing sheet. r²SCAN+rVV10 (in TaS₂ and NbS₂, rev-vdW-DF2) relaxed the minima and paths, which the learned potential PET-MAD-S 1.6 proposed, and the other functionals are single points at its structures. Energies are static, with no zero-point terms. This kind missed four of its five marks against measurements, in r²SCAN+rVV10, one of them only for want of two rates. The barriers out of bilayer silica's cage for Ar, Kr and Xe are 1% under, 11% over and 22% over those that we infer from release temperatures on Ru (Zhong et al., Adv. Funct. Mater. 29, 1806583), so their rise from Ar to Xe is 57% too steep. Ten wells on graphene are 19% deeper in all than values scaled from graphite's, and neon's twice as deep. Three wells' heights are within 4%. Of twelve measured limits on rates through perfect sheets, ten are met, and for two we have no rate. We found no measured barrier for a known vacancy, boundary or hole, so those are unchecked. The search can miss a lower path or minimum. Eight random cases were searched again, harder and from another seed: seven gave the same within 2 meV, and one a top 16% higher. In cells 1.8 times as large, three cases on graphene and h-BN had tops and wells within 7%. The other functionals are at the main one's lattice constant, so part of their spread is strain. In graphene and h-BN, RPBE gains about 0.8 eV for each Å by which the sheet's bonds lengthen in all, which can be most of a low barrier, and rev-vdW-DF2 a third of that. On the chalcogenides that turns the relaxations' noise into up to 0.01 eV, or all of helium's well. "], "members": [{"member": "H₂", "note": "There is no barrier to give, as the learned potential found no way on which the gas came through whole and left the sheet's atoms in their places. DFT didn't test that. The search met a minimum in which the gas has broken, 0.39 eV under the free gas in r²SCAN+rVV10, which includes any change in the sheet's own form. The barrier to that wasn't calculated."}, {"member": "He", "r²SCAN+rVV10": 4.72, "HSE06+D3(BJ)": 4.74, "rev-vdW-DF2": 4.68, "RPBE+D3(0)": 4.93}, {"member": "H₂O", "note": "There is no barrier to give, as the learned potential found no way on which the gas came through whole and left the sheet's atoms in their places. DFT didn't test that. The search met a minimum in which the gas has broken, 1.33 eV under the free gas in r²SCAN+rVV10, which includes any change in the sheet's own form. The barrier to that wasn't calculated."}, {"member": "HF", "note": "There is no barrier to give, as the learned potential found no way on which the gas came through whole and left the sheet's atoms in their places. DFT didn't test that. The search met a minimum in which the gas has broken, 0.84 eV under the free gas in r²SCAN+rVV10, which includes any change in the sheet's own form. The barrier to that wasn't calculated."}, {"member": "Ne", "r²SCAN+rVV10": 6.67, "HSE06+D3(BJ)": 6.61, "rev-vdW-DF2": 6.77, "RPBE+D3(0)": 7.19}, {"member": "N₂", "note": "The top isn't a saddle, but the lowest point nearby at which the states of 0 and 2 μB cross in r²SCAN+rVV10, so this path changes its total spin there, and no rate is given. Only those two were calculated there. Each functional's energy is the mean of the two, with the weights at which r²SCAN+rVV10's forces cancel, and the top's moments, gaps and charge are those of the state of 0 μB. The gas bonds to the opening on its way, so it may stay there, and block it or react further, instead of passing. On the way one of the gas's own bonds stretches to 1.6 Å, and then forms again. The search met a minimum in which the gas has broken, 2.50 eV under the free gas in r²SCAN+rVV10, which includes any change in the sheet's own form.", "r²SCAN+rVV10": 1.06, "HSE06+D3(BJ)": 1.16, "rev-vdW-DF2": 0.93, "RPBE+D3(0)": 1.24}, {"member": "O₂", "note": "There is no barrier to give, as the learned potential found no way on which the gas came through whole and left the sheet's atoms in their places. DFT didn't test that. The search met a minimum in which the gas has broken, 8.99 eV under the free gas in r²SCAN+rVV10, which includes any change in the sheet's own form. The barrier to that wasn't calculated."}, {"member": "Ar", "note": "The top of the path lies at 7.72 eV from the free guest in r²SCAN+rVV10's final single points on the coarser mesh, but at 7.35 on the quicker settings, so either the softer datasets matter that much, or one of those runs is in another state.", "r²SCAN+rVV10": 7.79, "HSE06+D3(BJ)": 7.39, "rev-vdW-DF2": 7.68, "RPBE+D3(0)": 8.3}], "agreement": {"margin": 0.05, "all methods": {"on_each_member's_sign": {"agree": 4, "disagree": 0}, "on_each_pair's_order": {"agree": 6, "disagree": 0}}, "HSE06+D3(BJ) against r²SCAN+rVV10": {"on_each_member's_sign": {"agree": 4, "disagree": 0}, "on_each_pair's_order": {"agree": 6, "disagree": 0}, "mean_difference": -0.085, "mean_absolute_difference_as_percent_of_the_mean_size": 2.9, "mean_absolute_difference_in_changes_between_members_as_percent_of_their_mean_size": 7.1}, "rev-vdW-DF2 against r²SCAN+rVV10": {"on_each_member's_sign": {"agree": 4, "disagree": 0}, "on_each_pair's_order": {"agree": 6, "disagree": 0}, "mean_difference": -0.045, "mean_absolute_difference_as_percent_of_the_mean_size": 1.9, "mean_absolute_difference_in_changes_between_members_as_percent_of_their_mean_size": 3.4}, "RPBE+D3(0) against r²SCAN+rVV10": {"on_each_member's_sign": {"agree": 4, "disagree": 0}, "on_each_pair's_order": {"agree": 6, "disagree": 0}, "mean_difference": 0.355, "mean_absolute_difference_as_percent_of_the_mean_size": 7.0, "mean_absolute_difference_in_changes_between_members_as_percent_of_their_mean_size": 6.0}}}, {"quantity": "the lowest unbonded minimum that was found at the opening before any hump of the way through, from above, over the free gas and the empty sheet (negative where it binds), in eV", "methods_and_checks": ["Plane-wave PAW DFT in VASP 6.6.1, on a neutral, free-standing sheet. r²SCAN+rVV10 (in TaS₂ and NbS₂, rev-vdW-DF2) relaxed the minima and paths, which the learned potential PET-MAD-S 1.6 proposed, and the other functionals are single points at its structures. Energies are static, with no zero-point terms. This kind missed four of its five marks against measurements, in r²SCAN+rVV10, one of them only for want of two rates. The barriers out of bilayer silica's cage for Ar, Kr and Xe are 1% under, 11% over and 22% over those that we infer from release temperatures on Ru (Zhong et al., Adv. Funct. Mater. 29, 1806583), so their rise from Ar to Xe is 57% too steep. Ten wells on graphene are 19% deeper in all than values scaled from graphite's, and neon's twice as deep. Three wells' heights are within 4%. Of twelve measured limits on rates through perfect sheets, ten are met, and for two we have no rate. We found no measured barrier for a known vacancy, boundary or hole, so those are unchecked. The search can miss a lower path or minimum. Eight random cases were searched again, harder and from another seed: seven gave the same within 2 meV, and one a top 16% higher. In cells 1.8 times as large, three cases on graphene and h-BN had tops and wells within 7%. The other functionals are at the main one's lattice constant, so part of their spread is strain. In graphene and h-BN, RPBE gains about 0.8 eV for each Å by which the sheet's bonds lengthen in all, which can be most of a low barrier, and rev-vdW-DF2 a third of that. On the chalcogenides that turns the relaxations' noise into up to 0.01 eV, or all of helium's well. "], "members": [{"member": "H₂", "r²SCAN+rVV10": -0.067, "HSE06+D3(BJ)": -0.102, "rev-vdW-DF2": -0.078, "RPBE+D3(0)": -0.102}, {"member": "He", "r²SCAN+rVV10": -0.021, "HSE06+D3(BJ)": -0.029, "rev-vdW-DF2": -0.031, "RPBE+D3(0)": -0.04}, {"member": "H₂O", "r²SCAN+rVV10": -0.229, "HSE06+D3(BJ)": -0.238, "rev-vdW-DF2": -0.204, "RPBE+D3(0)": -0.273}, {"member": "HF", "r²SCAN+rVV10": -0.262, "HSE06+D3(BJ)": -0.242, "rev-vdW-DF2": -0.234, "RPBE+D3(0)": -0.319}, {"member": "Ne", "r²SCAN+rVV10": -0.085, "HSE06+D3(BJ)": -0.053, "rev-vdW-DF2": -0.057, "RPBE+D3(0)": -0.063}, {"member": "N₂", "r²SCAN+rVV10": -0.149, "HSE06+D3(BJ)": -0.206, "rev-vdW-DF2": -0.148, "RPBE+D3(0)": -0.177}, {"member": "O₂", "r²SCAN+rVV10": -0.168, "HSE06+D3(BJ)": -0.151, "rev-vdW-DF2": -0.159, "RPBE+D3(0)": -0.153}, {"member": "Ar", "r²SCAN+rVV10": -0.15, "HSE06+D3(BJ)": -0.186, "rev-vdW-DF2": -0.141, "RPBE+D3(0)": -0.155}], "agreement": {"margin": 0.02, "all methods": {"on_each_member's_sign": {"agree": 8, "disagree": 0}, "on_each_pair's_order": {"agree": 23, "disagree": 0, "too_close_to_tell": 5}}, "HSE06+D3(BJ) against r²SCAN+rVV10": {"on_each_member's_sign": {"agree": 8, "disagree": 0}, "on_each_pair's_order": {"agree": 23, "disagree": 0, "too_close_to_tell": 5}, "mean_difference": -0.0095, "mean_absolute_difference_as_percent_of_the_mean_size": 18.9, "mean_absolute_difference_in_changes_between_members_as_percent_of_their_mean_size": 38.6}, "rev-vdW-DF2 against r²SCAN+rVV10": {"on_each_member's_sign": {"agree": 8, "disagree": 0}, "on_each_pair's_order": {"agree": 24, "disagree": 0, "too_close_to_tell": 4}, "mean_difference": 0.00988, "mean_absolute_difference_as_percent_of_the_mean_size": 10.7, "mean_absolute_difference_in_changes_between_members_as_percent_of_their_mean_size": 19.5}, "RPBE+D3(0) against r²SCAN+rVV10": {"on_each_member's_sign": {"agree": 8, "disagree": 0}, "on_each_pair's_order": {"agree": 24, "disagree": 0, "too_close_to_tell": 4}, "mean_difference": -0.0189, "mean_absolute_difference_as_percent_of_the_mean_size": 19.9, "mean_absolute_difference_in_changes_between_members_as_percent_of_their_mean_size": 34.5}}}]}